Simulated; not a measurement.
{"formula": "LuNi2B2C", "space_group": "I4/mmm", "property": "sound speeds, the Debye temperature, and rough estimates of the thermal conductivity", "method": {"name": "Christoffel's equation for sound, starting from the crystal as relaxed in r²SCAN+D3", "program": "dft", "run_in": "r²SCAN+D3", "by_quantity": ["Debye temperature, longitudinal speed of sound, transverse speed of sound: r²SCAN+D3, from the elastic constants"], "in_general": "The elastic constants, from strained cells in the ground state's own method, give the speeds and the Debye temperature. Cahill's model gives the conductivity of a glass, and Slack's formula a rough one for the crystal, with no scattering calculated and the anharmonicity guessed from Poisson's ratio. In our test on 51 measured crystals, with r²SCAN's elastic constants, Slack's was typically off by a factor of 2.6, either way. The ground state's own program gives the stresses. Our own scripts fit the elastic constants to them, and apply the published formulas."}, "values": {"longitudinal_sound_speed_of_a_polycrystal_in_km/s": 6.07, "shear_sound_speed_of_a_polycrystal_in_km/s": 3.12, "Debye_mean_of_the_sound_speeds_in_km/s": 3.45, "highest_sound_speed_in_any_direction_in_km/s": 6.82, "lowest_sound_speed_in_any_direction_in_km/s": 2.68, "acoustic_impedance_of_a_polycrystal_in_MRayl": 53.3, "Debye_temperature_from_the_elastic_constants_in_K": 472, "least_lattice_thermal_conductivity_at_300_K_by_Cahill's_model_in_W/(m_K)": 1.21, "lattice_thermal_conductivity_at_300_K_by_Slack's_formula_in_W/(m_K)": null}, "structure": {"cell": {"a": 3.425, "c": 10.508}, "sites": [["Lu", "2a", 0, 0, 0], ["Ni", "4d", 0, 0.5, 0.25], ["B", "4e", 0, 0, 0.3588], ["C", "2b", 0, 0, 0.5]], "relaxed_in": "r²SCAN+D3", "starting_structure": "a calculated one from the Materials Project"}, "notes_on_the_results": {"notes": ["Sound, from the elastic constants by the DFT code's r²SCAN+D3: in a polycrystal 6.07 km/s lengthwise and 3.12 in shear, from a bulk modulus of 209 GPa, a shear modulus of 85.7 GPa and a density of 8.78 g/cm³. Its acoustic impedance is 53.3 MRayl.", "The three waves' speeds in km/s are 5.96, 4.30 and 2.68 along a; 6.25, 2.68 and 2.68 along c. Over all directions they range from 2.68 to 6.82.", "Debye temperature: 472 K, from a mean speed of 3.45 km/s, which is over the single crystal's directions and weights the slowest waves most.", "Cahill's model gives 1.21 W/(m K) at 300 K for the conductivity that its lattice would have as a glass, which is roughly the least that it could have.", "In r²SCAN+D3 it is a metal, whose electrons carry and scatter heat, so Slack's estimate is left out."]}, "run_times": {"this_calculation": ["r²SCAN+D3 relaxation in a fixed cell for the elastic constants, 4 runs (6 atoms, 20×20×20 k-mesh): from 56 s (4 steps) to 1.8 min (5 steps) on 16 vCPUs (AMD EPYC), summing to 5.8 min."]}}